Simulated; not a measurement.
{"formula": "Sc6Co2Ir", "space_group": "Immm", "property": "a calculation that gave no result", "of": {"calculation": "a Mössbauer calculation", "settings": {"element": "Ir"}}, "method": {"name": "a Mössbauer calculation, for the crystal as relaxed in r²SCAN", "program": "dft"}, "notes": ["The remaining notes are on the crystal's structure and ground state.", "r²SCAN puts the magnetic metals Cr, Fe and Co too low in energy beside many of their compounds, so one that has been made can seem unstable, most of all where that element is among its competing phases.", "r²SCAN can give a metal moments that are too large, or that the real one lacks, and can choose the wrong order."], "structure": {"cell": {"a": 8.632, "b": 8.846, "c": 8.808}, "sites": [["Sc", "8l", 0, 0.1966, 0.1724], ["Sc", "8m", 0.3087, 0, 0.2567], ["Sc", "8n", 0.3205, 0.262, 0], ["Co", "4e", 0.1523, 0, 0], ["Co", "4i", 0, 0, 0.3802], ["Ir", "2b", 0, 0.5, 0.5], ["Ir", "2d", 0.5, 0, 0.5]], "relaxed_in": "r²SCAN", "starting_structure": "a calculated one from the Alexandria database"}, "ground_state": {"method": "r²SCAN", "program": "dft", "energy_above_hull_meV_per_atom": 56, "magnetic_order": "antiferromagnetic"}, "notes_on_the_results": {"notes": ["The electrons settled in another state when they were calculated again."]}, "run_times": {"this_calculation": ["r²SCAN single point with electric field gradients, 4 runs (36 atoms, spin-polarised, 800 eV cutoff): from 4.7 min (96 k-points) to 23 min (150 k-points) on 16 vCPUs, summing to 54 min."]}}